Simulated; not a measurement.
{"formula": "ZrMnFeSi2", "space_group": "I-4m2", "property": "magnetic moments under pressure", "method": {"name": "r²SCAN, from cells of slightly less and more volume with the shape and atoms relaxed, at 0 K", "program": "dft", "known_error": "In our tests of r²SCAN on three strongly magnetic metals, the net moment's fall with pressure was within 12% of the measured one in two of them, but three times too small in YFe₂, and in 29 crystals whose d ln m/d ln V was 1 or more, another meta-GGA found no magnetic order in half, and typically differed by a factor of two in the rest."}, "notes": ["The remaining notes are on the crystal's structure and ground state.", "r²SCAN can give a metal moments that are too large, or that the real one lacks, and can choose the wrong order."], "structure": {"cell": {"a": 3.697, "c": 10.532}, "sites": [["Zr", "2a", 0, 0, 0], ["Mn", "2c", 0, 0.5, 0.25], ["Fe", "2d", 0, 0.5, 0.75], ["Si", "4e", 0, 0, 0.3902]], "relaxed_in": "r²SCAN", "starting_structure": "a calculated one from the Open Quantum Materials Database"}, "values": {"log_moment_slope_with_log_volume": 1.7, "hydrostatic_bulk_modulus_GPa": 136}, "ground_state": {"method": "r²SCAN", "program": "dft", "energy_above_hull_meV_per_atom": 0, "magnetic_order": "ferromagnetic"}, "notes_on_the_results": {"notes": ["With 2% less and more volume (steps of 0.02 in ln V), and the shape and atoms relaxed, in the same magnetic order, the pressure changes by +2.93 and −2.52 GPa, which is a bulk modulus of 136 GPa. Each 1% of volume changes a by 0.35% and c by 0.29%.", "The integral of the spin density's size, which is 1.16 μB per atom, changes by −3.22% when squeezed and by +3.60% when stretched, so d ln m/d ln V is 1.70. The net moment changes by −0.110 and +0.143 μB per formula unit."]}, "run_times": {"this_property": ["r²SCAN relaxation in a fixed cell, 5 runs (5 atoms, 1,200 k-points, spin-polarised): from 10 s (2 steps) to 17 s (3 steps) on 16 vCPUs (AMD EPYC), summing to 70 s."]}}